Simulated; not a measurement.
{"formula": "SrHfSi3O9", "space_group": "P-6c2", "property": "Seebeck coefficient against doping and temperature", "of": {"carriers": "holes"}, "method": {"name": "Boltzmann equation at a constant relaxation time, on HSE06's bands with spin–orbit coupling, as our own script fitted them to its levels and r²SCAN's", "program": "The DFT code and BoltzTraP2 26.3.1", "known_error": "In our only tests with gaps over 1 eV in r²SCAN, on three oxides and TiCoSb, whose gaps reach 2.2 eV, it fell short of all 14 measured coefficients, typically by a third. Our checks add no k-points between the lines that a note describes, so a value can occasionally be off by several times what they show, above all where many bands cross near an edge, as in a supercell."}, "notes": ["Each mass is that of one parabolic band with as many holes and the same conductivity or Seebeck coefficient.", "The values without an axis are for grains of all orientations side by side.", "While one sign of carrier conducts, the coefficient depends on how the relaxation time changes with energy, and not on its length. The second set of values has scattering in proportion to the density of states, which in doped crystals missed measurements by more, nearly always falling short, and sometimes had the wrong sign.", "Doping only moves the Fermi level in the static crystal's bands, which is crude at 10²¹ per cm³. Phonon drag and polarons are left out, and whether the crystal can be so doped or so heated isn't calculated.", "The remaining notes are on the crystal's structure and ground state.", "The gap in r²SCAN is typically 20 to 30% too narrow, by our tests."], "caution": "Some of these results are doubtful; see the notes after them.", "values": {"net_doping_per_cm3": [1e+18, 1e+19, 1e+20, 1e+21], "seebeck_coefficient_microvolt_per_K": {"300 K": [706, 507, 308, 111], "600 K": [762, 564, 365, 168], "900 K": [794, 596, 397, 199]}, "seebeck_coefficient_with_scattering_by_density_of_states_microvolt_per_K": {"300 K": [705, 506, 308, 110], "600 K": [749, 550, 352, 149], "900 K": [773, 574, 376, 174]}, "seebeck_coefficient_by_axis_microvolt_per_K": {"a": {"300 K": [692, 493, 294, 92], "600 K": [741, 543, 344, 146], "900 K": [775, 577, 378, 181]}, "c": {"300 K": [709, 511, 312, 115], "600 K": [766, 568, 370, 172], "900 K": [798, 600, 401, 203]}}, "conductivity_over_relaxation_time_1e18_per_ohm_m_s": {"300 K": [0.0092, 0.092, 0.92, 8.7], "600 K": [0.0083, 0.083, 0.83, 7.9], "900 K": [0.0073, 0.073, 0.73, 6.9]}, "conductivity_over_relaxation_time_by_axis_1e18_per_ohm_m_s": {"a": {"300 K": [0.0029, 0.029, 0.29, 2.5], "600 K": [0.0023, 0.023, 0.23, 2.0], "900 K": [0.0018, 0.018, 0.18, 1.6]}, "c": {"300 K": [0.022, 0.22, 2.2, 21], "600 K": [0.02, 0.2, 2.0, 20], "900 K": [0.018, 0.18, 1.8, 17]}}, "fermi_level_below_the_valence_band_top_eV": {"300 K": [-0.16, -0.1, -0.04, 0.05], "600 K": [-0.36, -0.24, -0.12, 0.03], "900 K": [-0.57, -0.39, -0.21, -0.02]}, "conductivity_mass_in_electron_masses": {"300 K": [3.1, 3.1, 3.1, 3.2], "600 K": [3.4, 3.4, 3.4, 3.6], "900 K": [3.9, 3.9, 3.9, 4.1]}, "seebeck_mass_in_electron_masses": {"300 K": [5.2, 5.2, 5.1, 4.1], "600 K": [4.0, 4.0, 4.0, 3.6], "900 K": [3.4, 3.4, 3.4, 3.2]}, "highest_power_factor_over_relaxation_time_1e10_W_per_m_K2_s": {"300 K": 13, "600 K": 22, "900 K": 27}, "doping_at_that_power_factor_per_cm3": {"300 K": 5e+20, "600 K": 9e+20, "900 K": 1e+21}, "seebeck_coefficient_at_that_power_factor_microvolt_per_K": {"300 K": 176, "600 K": 178, "900 K": 199}, "gap_of_these_bands_eV": 6.54}, "structure": {"cell": {"a": 6.622, "c": 10.036}, "sites": [["Sr", "2a", 0, 0, 0], ["Hf", "2c", "1/3", "2/3", 0], ["Si", "6k", 0.4333, 0.052, 0.25], ["O", "6k", 0.419, 0.2912, 0.25], ["O", "12l", 0.0877, 0.394, 0.1157]], "relaxed_in": "r²SCAN", "starting_structure": "a guess, made by putting other elements into another crystal's structure, and relaxing or resizing it with learned potentials"}, "ground_state": {"method": "r²SCAN", "program": "dft", "energy_above_hull_meV_per_atom": 2, "magnetic_order": "none"}, "notes_on_the_results": {"notes": ["The bands are r²SCAN's, corrected by a fit to HSE06's own levels at 48 k-points. Near the edges the fit misses a point that is left out of it by about 7 meV, on average.", "The bands have a gap of 6.54 eV, against a gap of 5.40 eV in r²SCAN with spin–orbit coupling.", "Within 0.3 eV of their top, the valence bands have maxima at K (one valley), at K (2 valleys, in one spin–orbit branch, 0.15 eV lower), at K (2 valleys, in one spin–orbit branch, 0.17 eV lower), at Γ (one valley, 0.19 eV lower) and further off at other points. Valleys with a barrier of under 15 meV between them count as one. Where the coupling parts the spins, a valley that is named for a point may lie beside it. Where two bands cross, the interpolation can make the crossing look like a valley.", "The sums count the calculated bands' states within 1.2 eV of the band edges, with BoltzTraP2's limit on the Fermi function's argument (fd._FD_XMAX) set to 60. For the second set, our script finds the mean squared velocity at each energy in bins of 0.005 meV, on up to eight randomly shifted k-meshes.", "BoltzTraP2 interpolated the bands from 171 k-points that symmetry leaves distinct, and misses further points near the edges by about 1 meV. The crystal's lattice planes lie up to 10.0 Å apart, so each k-point near a band edge was put on a line of 16 across the zone, at right angles to those planes. As a check, the sums were repeated with lines of half as many, and with a Fourier series that is smoother from one line to the next, each time with other random shifts. That changes the given tables of Seebeck coefficients and conductivities by 4% or less, with a coefficient's size taken as at least 86 μV/K and at most 500.", "The highest power factor is sought among the dopings of 10¹⁷ to 10²¹ per cm³ that give the coefficient the carriers' own sign, and leave the Fermi level within 0.5 eV of the gap. At 900 K it is still rising at one of those limits."]}, "run_times": {"this_property": ["r²SCAN+SOC single point with band energies, 5 runs (28 atoms, 48 k-points): from 21 s (bands at 6 k-points) to 68 s (bands at 48 k-points) on 16 vCPUs, summing to 3.8 min.", "Gaussian-process model of a hybrid's correction to the bands, 4 runs: 1 to 3 s each on 4 vCPUs (AMD EPYC), summing to 7 s.", "HSE06+SOC single point with band energies, 7 runs (28 atoms, 18 k-points, bands at 6 k-points, light settings): 5.3 to 8.1 min each on 32 vCPUs (Intel Xeon), summing to 45 min.", "r²SCAN+SOC single point with band energies, 2 runs (28 atoms, 48 k-points, bands at 48 k-points): 3.0 to 3.5 min each on 16 vCPUs (Intel Xeon).", "BoltzTraP2, band interpolation and Boltzmann transport, 3 runs (28 atoms, 32 bands): from 51 s (95 irreducible k-points) to 55 s (171 irreducible k-points) on 4 vCPUs (AMD EPYC), summing to 2.6 min.", "BoltzTraP2, band interpolation and search for valleys (28 atoms, 32 bands, 81 irreducible k-points): 3 s on 4 vCPUs (AMD EPYC).", "Together these used 27 vCPU-hours."]}}